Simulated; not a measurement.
{"compound": "Mo(C2HF2N)(CO)5", "formula": "C7HF2MoNO5", "g_per_mol": 313.0, "ligands_with_charges_guessed_from_their_bond_lengths": {"C2HF2N": "[C-]#[N+]C(F)F, bound by 1 C in the start", "CO": "[C-]#[O+], bound by 1 C in the start"}, "crystal": "This packing is hypothetical. The start is the measured structure of Cr(C2HF2N)(CO)5 (at 128 K, Lentz and Preugschat, 1995, doi:10.1107/S0108270195006536; COD 2004267), with its Cr replaced by Mo. A real crystal of the compound, if there is one, may pack or join in another way, which would probably make it less volatile. As it's used here, it's in P-1 and is made of molecules, with 2 C7HF2MoNO5 in a primitive cell.", "method": "Plane-wave PAW DFT in VASP 6.6.1, at 520 eV, without spin–orbit coupling. rev-vdW-DF2 relaxed the crystal, with its cell and in its starting symmetry unless a mode at Γ proved clearly unstable, and the free molecule. r²SCAN-D4, r²SCAN+rVV10 and, in all but the dearest crystals, PBE0-D4 are single points on those structures. The compound is taken to stay this crystal and to evaporate whole: melting, other crystal forms, the loss of a ligand and decomposition weren't calculated, so a value doesn't show that it can be sublimed. Each molecule is in a cube that keeps it over 9 Å from its images, with a dipole correction. The crystal's k-mesh is 3×2×2 for its energies, in a primitive cell of 6.6×8.6×9.4 Å. PBE0's exact exchange is cut off at 7 Å in both phases. No larger or smaller molecule was tried in the vapour. Every method shares rev-vdW-DF2's harmonic vibrations. The crystal has no thermal expansion or disorder, which overstates the entropy of sublimation and the pressure. The gas is ideal, with one conformer and any mirror image. Above its melting point the real pressure is the liquid's, which is lower. The vibrations come from finite differences, of 0.007 Å in the gas and 0.015 Å in the crystal, in a cell of 102 atoms at one k-point, with Phonopy and no dipole–dipole correction. Imaginary modes count as real, and none as under 8 cm⁻¹. By our own approximation, each group that can turn has a weak further spring, so that its entropy tends to a free rotor's and doesn't grow without limit.", "known_errors": ["In a check against measurements, rev-vdW-DF2 met our marks for enthalpies and temperatures, but missed our mark for changes between like compounds. They're mostly halides, carbonyls, cyclopentadienyls and β-diketonates, with no amide or alkoxide. Some vibrations, single points and gases' shapes were redone after its first scores.", "On 69 measured crystals the enthalpy's mean error was 13% in rev-vdW-DF2, 13% in r²SCAN-D4, 19% in r²SCAN+rVV10 and 11% in PBE0-D4, with biases of +8%, +3%, +17% and +3%. Part of that is the measurements', as two of one compound differ by 13% on average, in the 39 that have several. In rev-vdW-DF2 the change between 92 like pairs was off by 14 kJ/mol (81% of its mean size), with the right sign in 40 of the 53 changes of 10 kJ/mol or more.", "On 29, the kelvins at which a measured pressure is reached were off by 8%, 12%, 8% and 12%, in that order of methods, and the pressures by a mean 1.0, 1.6, 1.0 and 1.7 powers of ten. For the 16 metal-organics, hypothetical packings included, log10 of the calculated pressure over the measured one averaged +1.2, +1.9, +0.1 and +2.4, and 9 M(acac)3's entropies of sublimation were 12 to 20% too high, which r²SCAN+rVV10's high enthalpies offset.", "Hypothetical packings were off by 24% in 25 enthalpies and 15% in 6 temperatures, in rev-vdW-DF2. The worst temperature, ZrBr4's, was off by -44%.", "A second DFT program, our DFT code, repeated 44 early crystals' static energies on the same structures. It differed by a mean 1.5% in r²SCAN+rVV10, but was always lower in rev-vdW-DF2: by 4 to 7% for compounds with carbon, and by up to 18% for halides.", "In small crystals, 680 eV (six tested) or finer grids (five) moved the static energies by 0.6% at most. Another 3 Å on the least vacuum and the mesh's least repeat (eleven) moved them by up to 0.3%, or 2% in SbI3. A larger cell for the vibrations moved six crystals' entropies by up to 1.6%, and their lowest optical modes by up to 7%, but in 39 whose first cell had forces of over 0.04 eV/Å it moved the entropy by up to 6%, and in 17 of those a low mode by 10 to 58%. ", "For a random 30 early molecules of over 35 atoms, a longer search of the gas's shapes, from another seed, gained at most 0.6 kJ/mol (0.3% of the static energy). "], "spin": {"net_unpaired_electrons": "0", "about": "No other spin of the crystal's own molecule was calculated."}, "sublimation": [{"change": "Mo(C2HF2N)(CO)5, crystal → Mo(C2HF2N)(CO)5, gas", "static_energy_kJ_per_mol": {"rev-vdW-DF2": 89.9, "r²SCAN-D4": 92.2, "r²SCAN+rVV10": 106.9, "PBE0-D4": 86.3, "range": "20.6 kJ/mol, 22% of their mean size"}, "enthalpy_at_298_K_kJ_per_mol": {"rev-vdW-DF2": 84.0, "r²SCAN-D4": 86.4, "r²SCAN+rVV10": 101.1, "PBE0-D4": 80.4, "range": "20.7 kJ/mol, 24% of their mean size"}, "entropy_at_298_K_and_1_bar_J_per_mol_K": 268, "zero_point_change_kJ_per_mol": -4.6}], "vapour_pressure_over_the_crystal": {"°C": [-75, -25, 25], "K_at_which_it_is_133_Pa_(1_Torr)": {"rev-vdW-DF2": 260, "r²SCAN-D4": 267, "r²SCAN+rVV10": 312, "PBE0-D4": 249, "range": "63 K, 23% of their mean size"}}, "parts_of_the_first_static_energy_kJ_per_mol": {"parting_the_rigid_molecules_in_rev-vdW-DF2": 91.3, "their_relaxing_in_the_gas_in_rev-vdW-DF2": -1.3, "the_D4_term_of_r²SCAN-D4": 49.3, "the_D4_term_of_PBE0-D4": 90.3}, "in_rev-vdW-DF2": {"mean_bonds_Å": {"relaxed_crystal": {"Mo–C": 2.056}, "gas": {"Mo–C": 2.057}}, "crystal": {"density_g_per_cm3": 2.091, "short_contacts_between_molecules_Å": {"O···H": 2.35, "F···C": 3.11, "O···C": 3.18, "Mo···F": 4.01}, "lowest_optical_modes_at_Γ_cm-1": "29 36 41 49 53 56 57 61 65 70 71 74", "space_group": "P-1", "hall_symbol": "-P 1", "cell_Å_and_degrees": [6.631, 8.584, 9.441, 92.51, 109.872, 98.536], "fractional_sites": "Mo 0.6092 0.1778 0.7821; F 0.2253 0.5945 0.5348; F 0.2982 0.5610 0.7774; O 0.8552 0.5373 0.8286; O 0.2840 0.2683 0.9467; O 0.2852 0.2585 0.4650; O 0.9413 0.1017 0.6190; O 0.9300 0.1130 0.1070; N 0.3723 0.8070 0.7103; C 0.7648 0.4082 0.8155; C 0.4003 0.2355 0.8868; C 0.4004 0.2275 0.5793; C 0.8208 0.1259 0.6787; C 0.8164 0.1350 0.9883; C 0.4547 0.9426 0.7377; C 0.2265 0.6635 0.6703; H 0.0599 0.6776 0.6592"}, "gas": {"Mo(C2HF2N)(CO)5": {"search": "The learned potential OrbMol-v2 relaxed 40 shaken starts, with any groups turned, and no other isomer tried. DFT relaxed the shape that it has in the crystal's start, and the potential's lowest. They ended within 0.3 kJ/mol.", "ligand_atoms_at_bonding_distance": "Mo has 6 C", "dipole_D": 2.15, "symmetry_within_0.3_Å": {"symmetry_number": 1, "is_chiral": true}, "lowest_modes_cm-1": "3 14 23 47 48 55 66 67 72 73 73 80", "structure_Å": "Mo -0.442 0.561 -0.385; F 1.531 -3.236 2.776; F 3.134 -3.067 1.253; O -2.256 2.713 -1.935; O 1.982 2.665 -0.266; O -1.530 1.649 2.435; O -2.847 -1.567 -0.494; O 0.671 -0.535 -3.193; N 1.372 -1.651 1.169; C -1.601 1.939 -1.375; C 1.107 1.908 -0.308; C -1.140 1.258 1.417; C -1.982 -0.799 -0.458; C 0.268 -0.141 -2.182; C 0.720 -0.827 0.613; C 2.244 -2.345 2.010; H 2.807 -1.673 2.677"}}}, "doubts": ["Some of these results are doubtful; see the notes after them."], "notes_on_the_results": {"doubts": ["Free Mo(C2HF2N)(CO)5 has 2 modes under 15 cm⁻¹ in size. Unless it's only a group's turning, such a mode swings too far in the harmonic model, and each may overstate the pressure two to four times."]}, "run_times": ["r²SCAN single point on a molecule, to choose its spin, in VASP (17 atoms): 129 s on 16 vCPUs (Intel Xeon).", "rev-vdW-DF2 relaxation of a crystal and its cell in VASP (34 atoms): 1,238 s on 16 vCPUs (AMD EPYC).", "rev-vdW-DF2 force constants of a crystal by finite differences in VASP (102 atoms): 5,416 s on 16 vCPUs (AMD EPYC).", "phonons and free energies from the force constants, in Phonopy (34 atoms): 3 s on 4 vCPUs (AMD EPYC).", "single points on a crystal, up to r²SCAN+rVV10, in VASP (34 atoms): 319 s on 16 vCPUs (AMD EPYC).", "single points on a crystal, up to PBE0, in VASP (34 atoms): 2,743 s on 16 vCPUs (AMD EPYC).", "rev-vdW-DF2 single point on a molecule in its crystal's shape, in VASP (17 atoms): 92 s on 16 vCPUs (AMD EPYC).", "a search of a molecule's shapes, with the learned potential OrbMol-v2 (17 atoms): 42 s on 8 vCPUs (AMD EPYC).", "rev-vdW-DF2 relaxation of a molecule in VASP, 2 runs (17 atoms): 1,375 to 1,673 s each on 16 vCPUs (AMD EPYC).", "rev-vdW-DF2 force constants of a molecule by finite differences in VASP, 2 runs (17 atoms): 1,821 to 2,374 s each on 16 vCPUs (AMD EPYC, Intel Xeon).", "single points on a molecule, up to r²SCAN+rVV10, in VASP (17 atoms): 256 s on 16 vCPUs (AMD EPYC).", "single points on a molecule, up to PBE0, in VASP (17 atoms): 133 s on 16 vCPUs (Intel Xeon)."]}